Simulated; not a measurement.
{"material": "amorphous Hf₆₆Si₂₅Al₉ oxide", "nominal_atomic_percent": {"Al": 3.05, "Hf": 22.34, "O": 66.16, "Si": 8.46}, "how_its_cells_were_made": "The learned potential PET-MAD-S 1.6 cooled 6 melts of about 100 atoms (starting temperature 4100 to 4500 K) at 91 to 99 K/ps, with its pressure corrected to DFT's, to 45% of their starting temperature, and then to 300 K in a few ps. VASP, in r²SCAN+rVV10 without spin, then relaxed each glass's atoms and volume at 0 K. Springs kept the hot anions from pairing. So fast a quench leaves more disorder than a real glass has, and the composition may really crystallise or unmix.", "cell": "Number 4 of 6. One cell's values scatter about the glass's.", "atoms_in_the_cell": {"Al": 2, "Hf": 23, "O": 67, "Si": 9}, "structure": {"method": "A learned potential's quench, last relaxed in r²SCAN+rVV10 by our DFT code.", "cubic_cell_side_angstrom": 10.808, "positions_angstrom": {"Al": [[4.6, 2.46, 5.93], [2.27, 0.82, 3.56]], "Hf": [[0.13, 1.98, 6.8], [5.47, 3.22, 10.14], [3.1, 5.26, 7.8], [2.42, 4.21, 4.8], [5.23, 3.87, 2.74], [8.64, 2.77, 9.21], [8.84, 3.39, 2.28], [8.42, 8.0, 10.17], [2.47, 6.21, 1.94], [10.46, 4.89, 0.2], [4.23, 9.07, 2.19], [3.26, 7.83, 5.23], [2.76, 10.64, 6.86], [8.11, 8.7, 2.44], [2.83, 8.57, 9.99], [0.26, 10.41, 9.2], [5.98, 6.64, 0.79], [8.6, 7.09, 5.84], [0.02, 10.13, 5.0], [6.04, 10.77, 9.58], [5.3, 7.73, 7.93], [8.15, 3.2, 5.32], [0.46, 9.32, 1.62]], "O": [[6.92, 1.82, 10.07], [2.04, 1.83, 7.96], [0.8, 8.68, 10.23], [3.92, 7.22, 0.76], [7.16, 3.88, 3.38], [4.14, 2.89, 4.26], [9.01, 2.83, 7.11], [9.37, 9.27, 8.67], [7.61, 5.28, 6.31], [8.6, 1.44, 2.41], [1.18, 5.35, 3.54], [7.36, 1.46, 4.84], [5.72, 4.61, 0.78], [6.52, 7.09, 9.72], [1.19, 10.3, 3.24], [9.59, 3.59, 4.09], [9.11, 9.19, 6.07], [4.78, 9.2, 9.28], [1.29, 5.67, 8.35], [9.9, 6.5, 9.75], [6.04, 1.7, 2.64], [7.42, 7.58, 4.16], [4.37, 0.89, 6.57], [4.4, 1.52, 9.4], [9.86, 6.71, 4.39], [0.48, 10.69, 7.18], [10.17, 4.22, 8.96], [8.54, 3.84, 0.19], [6.88, 3.96, 8.68], [6.03, 8.38, 1.78], [1.78, 9.08, 5.63], [0.46, 0.36, 0.55], [1.79, 1.99, 2.39], [10.69, 2.98, 1.02], [1.94, 0.9, 5.27], [5.28, 6.84, 5.65], [3.51, 3.72, 6.54], [3.5, 7.05, 8.73], [9.9, 6.42, 7.13], [0.55, 7.29, 2.15], [7.31, 9.61, 10.39], [3.61, 3.8, 9.25], [9.77, 5.32, 2.07], [4.06, 8.92, 6.78], [5.07, 10.71, 0.77], [10.06, 1.39, 9.01], [3.41, 4.76, 2.86], [2.67, 6.0, 5.84], [0.94, 3.49, 5.83], [6.11, 3.35, 6.29], [4.43, 2.53, 1.14], [9.4, 9.03, 0.85], [10.07, 1.1, 5.26], [2.89, 7.76, 3.22], [7.09, 10.22, 3.14], [5.59, 6.08, 3.03], [4.94, 8.63, 4.08], [7.37, 8.08, 7.39], [5.24, 5.59, 7.76], [2.02, 2.19, 10.54], [9.8, 9.27, 3.38], [7.23, 10.67, 7.84], [2.32, 10.16, 8.87], [3.86, 0.28, 2.9], [2.56, 9.34, 1.05], [7.95, 7.0, 1.11], [1.52, 5.34, 0.44]], "Si": [[6.43, 4.63, 7.25], [8.26, 9.5, 7.46], [1.05, 1.85, 0.98], [10.67, 6.17, 3.14], [2.93, 2.25, 9.23], [7.36, 0.95, 3.33], [4.79, 1.09, 1.8], [10.51, 5.74, 8.4], [5.83, 7.23, 4.18]]}}, "density": {"method": "The volume that VASP's r²SCAN+rVV10 gave after the learned potential's quench.", "known_error": "It was 4% from the measured density (root mean square) in 45 oxide glasses and dense films.", "g_per_cm3": 7.21}, "thermal_conductivity": {"method": "Calculated by the harmonic theory of Allen and Feldman, in r²SCAN+rVV10 without spin, by our plane-wave PAW DFT code. That relaxed the cell's atoms again at its volume, to 0.003 eV/Å, and found its force constants by perturbation theory, at 500 eV and Γ. They were interpolated to 4×4×4 wavevectors, with the long-ranged forces of the Born charges. A mode's diffusivity sums its couplings to the others by the heat flux, and we gave that sum's delta function a Gaussian's standard deviation of 1.2 meV, which is four spacings of the lower half of the modes. The modes have Bose–Einstein statistics, and the structure is frozen at every temperature. Anharmonicity, the long free paths of sound waves, any electrons' heat and a film's interfaces are left out.", "known_error": "It usually reads low, and it failed its check on films. For about 55 bulk oxide glasses at room temperature, it gave a median 0.8 of the measured value, and 0.65 to 1.1 for eight in ten. About a quarter of those were measured as diffusivities, which we multiplied by our own heat capacities. For 19 oxide and nitride films the median was 0.8 too, but that range was 0.5 to 1.6, and it predicted the changes between one laboratory's films no better than assuming none. In–Zn and In–Ga–Zn oxides read 0.45 to 0.75, and no oxide of Hf or Zr could be checked. Other temperatures are nearly unchecked, and the cold values can be much lower still, as Si₃N₄'s was at 100 K.", "at_300_k_w_per_m_k": 0.707, "along_x_y_and_z_at_300_k_w_per_m_k": [0.757, 0.64, 0.724], "by_temperature_w_per_m_k": {"100 K": 0.356, "150 K": 0.486, "200 K": 0.583, "250 K": 0.654, "300 K": 0.707, "400 K": 0.775, "500 K": 0.815, "600 K": 0.84}}, "dielectric_response": {"method": "Perturbation theory in r²SCAN+rVV10 by our DFT code, on a shifted 2×2×2 mesh, with the ions' part from the harmonic modes at Γ. One soft mode can dominate that part in a cell.", "known_error": "These weren't themselves checked against measurements. In 356 oxide cells both constants were a median 2% above those of a method in VASP, whose static constant erred by about 25% against measured oxides. That one was 1.6 to 1.8 times too high for five of nine films with much La or Zr, and only 0.4 to 0.6 of the four highest measured constants, those of Nb₂O₅, SrTa₂O₆, LaLuO₃ and a bismuth borate.", "electronic_dielectric_constant": 3.69, "static_dielectric_constant": 13.9, "mean_born_charges_e": {"Al": 2.93, "Hf": 4.89, "O": -2.23, "Si": 3.48}}, "run_times": ["r²SCAN+rVV10 relaxation, perturbation theory with a field and Allen–Feldman sums in our DFT code (101 atoms): 771 s on 16 vCPUs (AMD EPYC)."]}